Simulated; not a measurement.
{"formula": "InTaO4", "space_group": "P2/c", "property": "a calculation that gave no result", "of": {"calculation": "a search for hops in a learned potential", "settings": {"ion": "In", "by": "vacancy"}}, "method": {"name": "a search for hops in a learned potential, for the crystal as relaxed in r²SCAN", "program": "UPET 0.3.1, and the DFT code"}, "notes": ["The remaining notes are on the crystal's structure and ground state.", "In a wide-gap oxide of Ti, V, Nb, Ta, Mo or W, the gap in r²SCAN is typically 0 to 15% below the measured edge of absorption, by our tests."], "structure": {"cell": {"a": 4.843, "b": 5.799, "c": 5.168, "beta": 91.31}, "sites": [["In", "2e", 0, 0.1772, 0.25], ["Ta", "2f", 0.5, 0.6733, 0.25], ["O", "4g", 0.2404, 0.1202, 0.5994], ["O", "4g", 0.2856, 0.3969, 0.0633]], "relaxed_in": "r²SCAN", "starting_structure": "a measured one from the Crystallography Open Database"}, "ground_state": {"method": "r²SCAN", "program": "dft", "energy_above_hull_meV_per_atom": 0, "magnetic_order": "none"}, "notes_on_the_results": {"notes": ["No barrier is given for In by vacancies, since in the learned potential PET-MAD the defect relaxes in ways that differ by 1.33 eV on like sites. So DFT had no sound path to calculate. The search ran in the learned potential PET-MAD, in a supercell of 48 atoms that repeats every 9.1 Å, with the crystal's lattice held. The vacancy and its saddles were then relaxed again in a cell of 288 atoms (15.5 Å), whose energies are given. The potential has no notion of charge. Energies are counted from the vacancy's lowest form. The lowest hops are one of 4.84 Å along a, with its saddle at 0.11 eV (3.73 in the smaller cell); one of 4.55 Å in the bc plane, at 0.62 eV (3.96 in the smaller cell); one of 3.30 Å in the bc plane, at 1.43 eV in the smaller cell. A saddle that is given only for the smaller cell couldn't be followed into the larger. Of 7 candidate hops, 3 were followed to a saddle. As the potential relaxes them, without DFT, the hops that it followed to a saddle cross the crystal along a at 0.11 eV, which fails a check and may be far off. That figure doesn't count as a value. Every barrier, place, length and energy here, but the perfect crystal's, comes from structures that the learned potential relaxed and DFT didn't. Within one search, any second potential only recalculates the energies, with no atom moved, and its figures aren't given here."]}, "run_times": {"this_calculation": ["The learned potential PET-MAD, relaxations and nudged elastic bands for a vacancy's hops (47 atoms, at least 3 paths, minima and saddles relaxed again with 287 atoms): 7.8 min on 16 vCPUs (AMD EPYC)."]}}